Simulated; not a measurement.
{"formula": "Ag6ZnAl2", "space_group": "C2/c", "property": "electric field gradients and quadrupole couplings", "method": {"name": "r²SCAN", "program": "dft", "known_error": "In our tests on 74 crystals, 83 quadrupole couplings of various elements lay typically 10% from the measured ones, and within 25% four times in five, though small ones can be far off."}, "notes": ["The gradients are for atoms at rest. Vzz is the tensor's principal value of largest size. A coupling is the size of eQVzz/h, for the isotope's tabulated quadrupole moment Q (Stone, IAEA, INDC(NDS)-0833, 2021). A site's number counts its element's sites in the structure's order."], "caution": "Some of these results are doubtful; see the notes after them.", "values": {"sites": {"Ag1": {"Vzz_1e21_V_per_m2": -3.65, "asymmetry": 0.29}, "Ag2": {"Vzz_1e21_V_per_m2": -3.62, "asymmetry": 0.12}, "Ag3": {"Vzz_1e21_V_per_m2": -3.63, "asymmetry": 0.1}, "Zn": {"Vzz_1e21_V_per_m2": 0.64, "asymmetry": 0.95, "isotope": "67Zn", "quadrupole_coupling_size_MHz": 1.87, "highest_NQR_line_MHz": 0.5}, "Al": {"Vzz_1e21_V_per_m2": -0.44, "asymmetry": 0.23, "Vzz_axis": "at 39° to its shortest bond (to Ag)", "isotope": "27Al", "quadrupole_coupling_size_MHz": 1.58, "highest_NQR_line_MHz": 0.468}}}, "structure": {"cell": {"a": 12.98, "b": 9.444, "c": 4.862, "beta": 96.49}, "sites": [["Ag", "8f", 0.0558, 0.1276, 0.0185], ["Ag", "8f", 0.1098, 0.373, 0.3206], ["Ag", "8f", 0.2237, 0.3756, 0.8579], ["Zn", "4e", 0, 0.6205, 0.25], ["Al", "8f", 0.1671, 0.1247, 0.5827]], "relaxed_in": "r²SCAN", "starting_structure": "a calculated one from the Alexandria database"}, "ground_state": {"method": "r²SCAN", "program": "dft", "energy_above_hull_meV_per_atom": 55, "magnetic_order": "none"}, "notes_on_the_results": {"notes": ["At Al, a coarser mesh of k-points changes the gradient by 8%.", "By Löwdin's projections, Al's p orbital along the axis of Vzz holds 0.96 electrons, and the two across it 0.88 each on average. These counts move charge from anions to cations, so they compare only between sites with like neighbours, and to about 0.03 electron. In our tests an imbalance of under 0.2 electron followed the gradient poorly.", "At Ag1, Ag2, Ag3 and Zn, a coarser mesh of k-points may change the gradient by up to a quarter, or by 0.04 × 10²¹ V/m² where it is small.", "Where the asymmetry is near 1, Vzz's sign and axis say little."]}, "run_times": {"this_property": ["r²SCAN single point with electric field gradients, 2 runs (18 atoms): 33 s (288 k-points) and 73 s (686 k-points) on 16 vCPUs (Intel Xeon).", "r²SCAN single point (18 atoms, 288 k-points): 45 s on 16 vCPUs (Intel Xeon).", "Together these used 40 vCPU-minutes."]}}